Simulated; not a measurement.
{"formula": "NaYbP2S6", "space_group": "P-1", "property": "optical response and colour of a metal", "method": {"name": "r²SCAN", "program": "dft", "known_error": "In our tests on 21 metals, its reflectance near 633 nm missed the measured one by 4 percentage points in the median, but by 19 to 28 in copper, TiN and AuAl₂, and in an earlier test by 38 in VN."}, "notes": ["The spectrum is that of independent particles, without local fields or spin–orbit coupling. The free electrons' damping isn't calculated, but taken as 0.1 eV. The transitions between bands are smeared by 0.1 eV, and their lifetimes, which would smooth peaks and dips, are left out.", "A reflectance is a flat surface's at normal incidence, and the colour is that of its mirror reflection in daylight. They and ε are means over polarisations. The film is free-standing and has that mean ε, and the sunlight is AM1.5G. The sphere is far smaller than the wavelength, and a value for a range is a mean over photon energy.", "These are the figures of the magnetic order that is given, and can change much with that order. The plasma energy and colour can be far off if the moments are false. Correlation, which makes the electrons of a narrow f band heavier, is left out, so the real plasma energies are probably lower. r²SCAN misplaces the f levels of Yb, so the transitions from or to them are unreliable.", "The lowest plasmon is taken as the first energy at which ε₁ rises through zero with an ε₂ under 2, or under 5 if that zero is sharp. The strongest peak of energy loss can lie far higher. Over 8 eV ε₁ often grazes zero, so the plasmon can be many eV wide, and another zero could have counted. Its energy hasn't been tested against measurement.", "The remaining notes are on the crystal's structure and ground state.", "r²SCAN binds trivalent Yb too weakly, by about 0.6 eV for each Yb atom beyond its usual error, and divalent YbCl₂ by 0.4, in our tests against measurement. It also puts Yb's filled 4f levels too high, which narrows the gap of a compound of divalent Yb or closes it.", "r²SCAN can give a metal moments that are too large, or that the real one lacks, and can choose the wrong order."], "caution": "The crystal's structure or ground state is in some doubt; see the notes after the results.", "values": {"unscreened_plasma_energy_of_free_electrons_eV": 0.43, "least_unscreened_plasma_energy_over_polarisations_eV": 0.3, "polarisation_of_plasmon_and_onset": "in the direction in which the crystal conducts best", "lowest_plasmon_eV": 18.46, "interband_onset_eV": null, "reflectance_percent": {"450 nm": 18, "550 nm": 16, "633 nm": 15, "650 nm": 15}, "permittivity_at_633_nm": {"ε1": 5.2, "ε2": 0.34}, "interband_ε2": {"0.5 eV": 3.9, "0.75 eV": 2.2, "1 eV": 1.6, "1.25 eV": 1.1, "1.5 eV": 0.69, "2 eV": 0.31, "3 eV": 0.03, "5 eV": 7.1}, "colour_CIELAB": {"L*": 47, "a*": 0, "b*": -4, "C*": 4}, "sunlight_absorbed_by_an_opaque_piece_percent": 84, "daylight_through_a_10_nm_film_percent": 92, "width_of_hyperbolic_range_eV": 0.0, "absorption_of_a_small_sphere_in_water_um2_per_um3": {"400 to 700 nm": 0.44, "700 to 1350 nm": 2.0}, "mean_interband_ε2_from_800_to_2500_nm": 1.7}, "structure": {"cell": {"a": 6.935, "b": 7.127, "c": 9.165, "alpha": 86.99, "beta": 87.95, "gamma": 88.47}, "sites": [["Na", "2i", 0.0333, 0.1053, 0.2174], ["Yb", "2i", 0.4785, 0.6182, 0.2474], ["P", "2i", 0.1501, 0.5366, 0.5281], ["P", "2i", 0.4343, 0.8907, 0.9355], ["S", "2i", 0.1497, 0.533, 0.7482], ["S", "2i", 0.2062, 0.7958, 0.0605], ["S", "2i", 0.2012, 0.7886, 0.427], ["S", "2i", 0.33, 0.3355, 0.4476], ["S", "2i", 0.3572, 0.3161, 0.0636], ["S", "2i", 0.3686, 0.0192, 0.7426]], "relaxed_in": "r²SCAN", "starting_structure": "a measured one from the Crystallography Open Database"}, "ground_state": {"method": "r²SCAN", "program": "dft", "energy_above_hull_meV_per_atom": 0, "magnetic_order": "ferromagnetic", "kind_of_order_is_decided_in_this_method": false}, "notes_on_the_results": {"notes": ["The free electrons' plasma energy is 0.43 eV (0.6 at 47° from c, 0.4 at 44° from c and 0.3 at 30° from b). The plasmon is given for light polarised in the direction in which the crystal conducts best. That polarisation's ε₁ first rises through zero at 0.34 eV, but with an ε₂ of 9.0 that is too damped to count as a plasmon. The lowest zero that is sharp, or has little loss, is the plasmon at 18.46 eV.", "Up to 8 eV, the mean ε₂ of the transitions between bands has a local peak of 7.4 at 6.0 eV. For light polarised in the direction in which the crystal conducts best, the ε₂ of the transitions between bands is already over 1 at 0.3 eV, the lowest energy that is looked at, so no onset is given. But it falls under 1 higher up. Counting only energies below 5 eV, it stays there longest from 1.39 eV, and that stretch ends at 3.70 eV. A clear window, in which it stays under 1 just above the plasmon, is looked for only where the plasmon lies under 5 eV.", "At 633 nm, depending on the polarisation, the reflectance runs from 14 to 16%, a contrast of 2 points.", "The absorption of a small sphere of it in water has no strong, clear peak between 0.5 and 5 eV, but rises to 24 μm² per μm³ by 5 eV. The sphere's plasmon needs ε₁ near −3.5 and a small ε₂.", "From 0.3 eV, the lowest energy that is looked at, to 0.42 eV, ε₁ is negative for one polarisation and positive for another. But to count as hyperbolic it has to be larger in size than ε₂ in both, and no such range is 0.05 eV wide. Within that stretch it comes nearest at 0.32 eV, where ε is −2.5 + 9.6i at 37° from a and 4.9 + 5.4i at 41° from c.", "The remaining notes are on the crystal's structure and ground state.", "Learned potentials relaxed some other structures of this formula and put them higher, and DFT didn't calculate them, so one may still be lower.", "The magnetic order is undecided, since the lowest states are too close to rank with confidence.", "With an open 4f shell on Yb, the crystal may really have a gap: in our tests r²SCAN left none in NaYbS₂, to which HSE06 gave 2.2 eV."]}, "run_times": {"this_property": ["r²SCAN single point with independent-particle optics, with its SCF unconverged (20 atoms, 216 k-points, 137 empty bands, spin-polarised): 9.2 min on 16 vCPUs (AMD EPYC).", "r²SCAN single point with independent-particle optics (20 atoms, 216 k-points, 137 empty bands, k·p interpolation between the k-points, spin-polarised): 70 min on 32 vCPUs (Intel Xeon).", "Together these used 40 vCPU-hours."]}}